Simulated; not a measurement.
{"formula": "ScMnCoC2", "space_group": "I-4m2", "property": "magnetic ground state among collinear orders", "method": {"name": "r²SCAN", "program": "dft", "known_error": "On metals of V to Ni other than oxides and halides in our tests, it told rightly whether a magnet has a net moment or is an antiferromagnet in 82 of 96, made strong magnets' net moments 14% too large on average, and gave moments to 13 of 22 that have no magnetic order. Its competing phases and elements may have used any of our builds. Put on one zero, their energies agreed within 0.13 meV per atom in nine of ten, but about one magnetic run in fifty ended in another state."}, "notes": ["r²SCAN puts the magnetic metals Cr, Fe and Co too low in energy beside many of their compounds, so one that has been made can seem unstable, most of all where that element is among its competing phases."], "values": {"magnetic_order": "none", "kind_of_order_is_decided_in_this_method": true, "net_moment_μB_per_formula_unit": 0.0}, "structure": {"cell": {"a": 3.405, "c": 8.872}, "sites": [["Sc", "2a", 0, 0, 0], ["Mn", "2c", 0, 0.5, 0.25], ["Co", "2d", 0, 0.5, 0.75], ["C", "4e", 0, 0, 0.3487]], "relaxed_in": "r²SCAN", "starting_structure": "a guess, made by putting other elements into a known structure and scaling its cell"}, "ground_state": {"method": "r²SCAN", "program": "dft", "energy_above_hull_meV_per_atom": 267}, "notes_on_the_results": {"notes": ["No lower state came from starting with parallel or opposed spins. The first, coarse run had moments, which died in the relaxation."]}}